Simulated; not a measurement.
{"formula": "TaRhGe", "space_group": "Pnma", "property": "dilute substitutional solute", "of": {"solute": "P"}, "method": {"name": "r²SCAN supercell, relaxed in a fixed cell and corrected for its strain", "program": "dft", "known_error": "In pure non-magnetic metals, plain r²SCAN missed 22 measured heats of solution by 0.13 eV on average and up to 0.5, 32 changes of volume by 0.6 Å³ and up to 3.8, with transition metals' the worst, and 18 bindings with a vacancy by 0.07 eV and up to 0.2, and all three heats at saturation were 0.3 to 0.7 eV too high; no compound was checked."}, "notes": ["One atom of P took the place of one of Ge or Rh or Ta in a supercell of 48 atoms that repeats every 9.8 Å, and the atoms were relaxed in the fixed cell. Each of three unlike sites was calculated.", "The values leave out spin–orbit coupling.", "The remaining notes are on the crystal's structure and ground state.", "A real form can lie above another if it is made at high pressure or temperature. DFT can also misrank two forms, as r²SCAN puts rutile above anatase, and hcp Co above bcc."], "structure": {"cell": {"a": 6.432, "b": 3.827, "c": 7.426}, "sites": [["Ta", "4c", 0.0279, 0.25, 0.1777], ["Rh", "4c", 0.1436, 0.25, 0.5632], ["Ge", "4c", 0.26, 0.25, 0.8759]], "relaxed_in": "r²SCAN", "starting_structure": "a calculated one from the Materials Project"}, "values": {"replaces": "Ge", "heat_of_solution_from_its_element_eV": -1.69, "chemical_potential_of_the_replaced_atom_for_that_heat_from_its_element_eV": -0.69, "heat_of_solution_at_saturation_eV": -0.06, "change_of_volume_Å3_per_solute_atom": -3.6}, "ground_state": {"method": "r²SCAN", "program": "dft", "energy_above_hull_meV_per_atom": 27, "magnetic_order": "none"}, "notes_on_the_results": {"notes": ["Its heat of solution on Ge is −1.69 eV, counted from black P (space group Cmce; measured enthalpies usually start from red P or else from white P, which lies higher), so dissolving it gives off heat. That is for the growth of the host that favours the solute most, with a chemical potential, counted from the element at 0 K, of −0.69 eV for Ge, in equilibrium with solid Ta₅Ge₃ from our own calculations and solid TaRh₂ from our own calculations. The heat would be 2.01 eV on Rh and 2.27 eV on Ta, in the growth that favours each. So those differences needn't be site preferences. The P prefers the site of Ge to that of Rh by 3.96 eV where the host is grown poorest in Ge, and the site of Ge to that of Rh by 3.03 eV where it is poorest in Rh or Ta. At saturation the heat on Ge is −0.06 eV, with chemical potentials, counted from the elements at 0 K, of −1.40 eV for P and −0.47 eV for Ge, in equilibrium with solid RhGe from the Materials Project, solid TaP from the Materials Project and solid TaRh₃ from the Materials Project. With little or no cost even then, it may dissolve far beyond the dilute limit, or form a compound that isn't listed.", "With the P on Ge, relaxing moves the nearest atoms: 4 Rh by 0.08 Å inwards on average; 5 Ta by 0.03 Å inwards on average. The P stays on the site, and as nearest neighbours has 4 Rh at 2.34 to 2.45 Å and 5 Ta at 2.63 to 2.76 Å. By the cell's stress and the host's bulk modulus, each atom of P would shrink the crystal by 3.6 Å³, or 24% of a mean atom's volume. This state has no moments, and no run started with one on the solute.", "On Rh the P would change the volume by +4.2 Å³, ends 0.64 Å off the site, and has 3 Ge at 2.31 to 2.70 Å and 4 Ta at 2.53 to 2.61 Å. On Ta it would change the volume by +4.0 Å³, ends 0.74 Å off the site, and has 1 Ge at 2.32 Å and 2 Rh at 2.48 Å.", "No site between the atoms was calculated. Each cell was relaxed again after the P had been pushed 0.3 Å off its place, so that no symmetry could hold it. That gained no more than 0.02 eV. A lower form may still have been missed. Zero-point motion and the entropy of vibrations are left out.", "The remaining notes are on the crystal's structure and ground state.", "The crystal lies 27 meV per atom above another structure of this formula, one built by analogy with a form of TaRhSn, in space group F-43m."]}, "run_times": {"this_property": ["Choice of a supercell: 2 s on 16 vCPUs (AMD EPYC).", "r²SCAN single point, 9 runs: from 11 s (12 atoms, 864 k-points) to 3.5 min (48 atoms, 3×3×3 k-mesh, spin-polarised) on 16 vCPUs, summing to 13 min.", "r²SCAN relaxation in a fixed cell, 9 runs (48 atoms, 3×3×3 k-mesh): from 43 s (5 steps) to 85 s (10 steps) on 16 vCPUs, summing to 8.8 min.", "Together these used 5.9 vCPU-hours.", "Its runs, timed or not, include those on the perfect crystal, but not any shared ones behind its elements' energies and its competing phases."]}}